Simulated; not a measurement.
{"formula": "Ba8Al10O5(BO3)12", "space_group": "P-1", "property": "point defect", "of": {"defect": "B on Al's site", "site": ["Al", "2i", 0.0481, 0.1605, 0.0073]}, "method": {"name": "HSE06 supercell at one k-point, with the atoms held where r²SCAN left them after a search in PBEsol, and corrected for its size", "program": "VASP 6.6.1, with our DFT code for the band gap and the permittivities, and pydefect 0.10.1 for the correction"}, "notes": ["An electron that might trap itself beside it wasn't sought.", "The remaining notes are on the crystal's structure and ground state.", "The gap in r²SCAN is typically 20 to 30% too narrow, by our tests."], "caution": "Some of these results are doubtful; see the notes after them.", "structure": {"cell": {"a": 9.255, "b": 9.823, "c": 11.109, "alpha": 76.17, "beta": 73.37, "gamma": 78.04}, "sites": [["Ba", "2i", 0.2764, 0.448, 0.8558], ["Ba", "2i", 0.2891, 0.5565, 0.443], ["Ba", "2i", 0.2897, 0.072, 0.4465], ["Ba", "2i", 0.3041, 0.9251, 0.8476], ["Al", "2i", 0.0481, 0.1605, 0.0073], ["Al", "2i", 0.0797, 0.292, 0.7068], ["Al", "2i", 0.0839, 0.7888, 0.7035], ["Al", "2i", 0.3696, 0.863, 0.2045], ["Al", "2i", 0.3973, 0.3659, 0.1866], ["B", "2i", 0.0605, 0.9243, 0.3369], ["B", "2i", 0.0685, 0.426, 0.3344], ["B", "2i", 0.3195, 0.151, 0.0915], ["B", "2i", 0.3823, 0.6585, 0.0601], ["B", "2i", 0.401, 0.2154, 0.6562], ["B", "2i", 0.4035, 0.7153, 0.645], ["O", "1a", 0, 0, 0], ["O", "2i", 0.0344, 0.562, 0.3595], ["O", "2i", 0.0372, 0.0622, 0.3529], ["O", "2i", 0.053, 0.6355, 0.6663], ["O", "2i", 0.0594, 0.1353, 0.6659], ["O", "2i", 0.0593, 0.2857, 0.8665], ["O", "2i", 0.0746, 0.7686, 0.8643], ["O", "2i", 0.2041, 0.8472, 0.3304], ["O", "2i", 0.214, 0.3568, 0.3209], ["O", "2i", 0.2408, 0.1173, 0.0185], ["O", "2i", 0.2741, 0.3138, 0.6346], ["O", "2i", 0.2756, 0.8153, 0.6274], ["O", "2i", 0.3243, 0.2898, 0.0887], ["O", "2i", 0.3624, 0.7981, 0.0747], ["O", "2i", 0.3814, 0.554, 0.1672], ["O", "2i", 0.3953, 0.0429, 0.1674], ["O", "2i", 0.4039, 0.6351, 0.939], ["O", "2i", 0.4217, 0.5838, 0.6215], ["O", "2i", 0.4371, 0.0916, 0.6162], ["O", "2i", 0.4831, 0.2482, 0.7308], ["O", "2i", 0.4957, 0.2475, 0.3013]], "relaxed_in": "r²SCAN", "starting_structure": "a calculated one from the Materials Project"}, "values": {"stable_charges": null, "transition_levels": null}, "ground_state": {"method": "r²SCAN", "program": "our DFT code", "energy_above_hull_meV_per_atom": 0, "magnetic_order": "none"}, "notes_on_the_results": {"notes": ["Charges from +2 to −2 were calculated, in a supercell of 71 atoms whose images lie 9.3 Å apart. There, at one mean-value k-point, away from Γ, VASP relaxed 20 defect structures with PBEsol, and then, with r²SCAN, the best at each charge that the defect held. A relaxation stops, often at its first step in the second functional, once it is predicted to gain under 4 meV more in the first or 8 meV in the second, and that gain is counted. One that runs out of steps may have up to 50 meV left. The size correction (after Kumagai and Oba) uses a static permittivity of 7.8 to 8.7 by axis. Of three sites it is on the one that is lowest at a charge of 0, by 0.08 and 0.56 eV in PBEsol. Its other charges were started only there, and on another site its levels may differ. Of the five sites that Al has, only three were calculated.", "VASP then ran HSE06 on four of the defect's structures and on the perfect cell, with the atoms held. Those are the states that were stable in r²SCAN or might become so, and the hybrid hasn't tested any other charge. The valence-band top is the perfect cell's highest level, moved by r²SCAN's step from its k-point to the true top, and the gap of 6.2 eV is HSE06's by our DFT code.", "Its levels in HSE06 aren't settled, since the study in r²SCAN, with self-interaction taken out, traps a hole on it, and the hybrid binds it less than that study does, and by under 0.6 eV if at all, on a structure from that study.", "Counting from the valence-band top, the study from r²SCAN's energies, in the same gap, has (+1/0) at 1.28 eV; (0/−1) at 6.14 eV. That study's energy at a charge of +1 isn't plain r²SCAN's, whose self-interaction tends to spread a carrier. The trapped hole's energy is taken from its orbital, as calculated in the same structure without that carrier. Not all of that study's levels are settled.", "These further numbers aren't settled. By HSE06's own states, at +1, 0, −1 and −2, (+1/0) lies 0.56 eV above the valence-band top, and (0/−1) lies 0.03 eV below the conduction-band bottom."], "on_the_method": {"known_error": "This sort of defect wasn't checked systematically, but donors' levels deeper than 0.1 eV were 0.3 eV from measured ones on average, and anion vacancies' 0.5 eV."}}, "run_times": {"this_property": ["Our DFT code, r²SCAN single point (71 atoms, 12 k-points): 17 s on 16 vCPUs (AMD EPYC).", "Our DFT code, HSE06 single point with band energies (71 atoms, 6 k-points, bands at 3 k-points): 6.1 min on 32 vCPUs (AMD EPYC).", "Our DFT code, r²SCAN single point with band energies (71 atoms, 36 k-points, bands at 4 k-points): 32 s on 16 vCPUs (AMD EPYC).", "Our DFT code, r²SCAN DFPT Γ-point phonons, permittivity and Born charges with their ground state (71 atoms, 12 k-points, further k-points of its own for the field's response): 5.9 min on 16 vCPUs (AMD EPYC).", "pydefect, finite-size charge corrections, 25 runs: 2 to 4 s each on 4 vCPUs (AMD EPYC), summing to 65 s.", "Its runs, timed or not, include those on the perfect crystal, and the semilocal search for the defect's structures."]}}